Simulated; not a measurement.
{"formula": "Sc2Mg2InGa", "space_group": "P-6m2", "property": "electric field gradients and quadrupole couplings", "method": {"name": "r²SCAN", "program": "dft", "known_error": "In our tests on 74 crystals, none a known magnet or with a U, 83 quadrupole couplings lay typically 10% from the measured ones, but small ones can be far off, and in four salts with nearly degenerate d orbitals Fe's Mössbauer splittings were mostly 1.6 to 3 times too large."}, "notes": ["The gradients are for atoms at rest. Vzz is the tensor's principal value of largest size. A coupling is the size of eQVzz/h, for the isotope's tabulated quadrupole moment Q (Stone, IAEA, INDC(NDS)-0833, 2021). A site's number counts its element's sites in the structure's order.", "Spin–orbit coupling is left out, which can move the gradients at and beside In. In our tests it moved some heavy elements' by next to nothing, and Bi's in Bi₂Se₃ by over half.", "The gradients are those of the magnetic state, whose order, uneven filling of the orbitals or slight distortion can give a site a gradient or an asymmetry that the structure's symmetry forbids. Where it makes a site's atoms differ, the largest is given. An NQR line leaves out the hyperfine field of that order, which would split it."], "caution": "The crystal's structure or ground state is in some doubt; see the notes after the results.", "structure": {"cell": {"a": 4.715, "c": 6.527}, "sites": [["Sc", "2g", 0, 0, 0.2449], ["Mg", "1c", "1/3", "2/3", 0], ["Mg", "1f", "2/3", "1/3", 0.5], ["In", "1d", "1/3", "2/3", 0.5], ["Ga", "1e", "2/3", "1/3", 0]], "relaxed_in": "r²SCAN", "starting_structure": "a calculated one from the Open Quantum Materials Database"}, "values": {"sites": {"Sc": {"Vzz_1e21_V_per_m2": -3.51, "asymmetry": 0.0, "isotope": "45Sc", "quadrupole_coupling_size_MHz": 18.7, "highest_NQR_line_MHz": 4.01}, "Mg1": {"Vzz_1e21_V_per_m2": 1.39, "asymmetry": 0.0, "isotope": "25Mg", "quadrupole_coupling_size_MHz": 6.69, "highest_NQR_line_MHz": 2.01}, "Mg2": {"Vzz_1e21_V_per_m2": 1.68, "asymmetry": 0.0, "isotope": "25Mg", "quadrupole_coupling_size_MHz": 8.07, "highest_NQR_line_MHz": 2.42}, "In": {"Vzz_1e21_V_per_m2": 6.75, "asymmetry": 0.0, "isotope": "115In", "quadrupole_coupling_size_MHz": 126, "highest_NQR_line_MHz": 21.0}, "Ga": {"Vzz_1e21_V_per_m2": 4.28, "asymmetry": 0.0, "Vzz_axis": "along c", "isotope": "69Ga", "quadrupole_coupling_size_MHz": 17.7, "highest_NQR_line_MHz": 8.84}}}, "ground_state": {"method": "r²SCAN", "program": "dft", "energy_above_hull_meV_per_atom": 47, "magnetic_order": "ferromagnetic", "kind_of_order_is_decided_in_this_method": false}, "notes_on_the_results": {"notes": ["By Löwdin's projections, Ga's p orbital along the axis of Vzz holds 1.04 electrons, and the two across it 1.13 each on average. These counts move charge from anions to cations, so they compare only between sites with like neighbours, and to about 0.03 electron. In our tests an imbalance of under 0.2 electron followed the gradient poorly.", "At Sc, Mg1, Mg2 and In, a coarser mesh of k-points may change the gradient by up to a quarter, or by 0.04 × 10²¹ V/m² where it is small.", "The remaining notes are on the crystal's structure and ground state.", "The magnetic order is undecided, since the lowest states are too close to rank with confidence. DFT often gives a metal weak moments that the real one lacks, so this one's may not be real."]}, "run_times": {"this_property": ["r²SCAN single point with electric field gradients, 2 runs (6 atoms, spin-polarised): 43 s (1,960 k-points) and 53 s (3,757 k-points) on 16 vCPUs (AMD EPYC).", "r²SCAN single point (6 atoms, 968 k-points, spin-polarised): 96 s on 4 vCPUs (AMD EPYC).", "Together these used 32 vCPU-minutes."]}}